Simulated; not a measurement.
{"property": "migration barrier, by several methods", "host": "ZnSe", "host_structure": "zinc-blende", "defect": "interstitial Ge", "charge": 2, "unpaired_electrons": 0, "definition": "The highest point of the lowest path that was found on which the guest can travel without end in at least one direction, counted from the defect's lowest form (a form is a relaxed local minimum), at a fixed charge and spin. As for diffusion in equilibrium, the path needn't pass through that form, though a guest that starts there has to get out of it first. The guest may take a host atom's site while that atom stays beside it (within 3.3 Å for the lowest form, unless the path has a lower one, and about 4.7 Å on the way, or 0.3 Å more in the larger cell). It leaves out the energy to form the defect, and any trapping at others. That path is r²SCAN's, for travel in all three dimensions. A rough first look in r²SCAN tried the charges +4, +2 and 0. This one was taken as the lowest of those over part of the gap. It needn't be the stable one at a given Fermi level.", "in_every_method": "The structures are r²SCAN's, in fixed supercells on the host's r²SCAN lattice, and the other methods' values are at those. A method shares the doubts of those that it builds on. There is no zero-point, thermal or spin–orbit term, and the two functionals have no added dispersion term. The values are for supercells with no spin polarisation, and a state with opposite moments on two parts of the defect can be lower. A charged cell has a uniform background, and no correction, which would nearly cancel in a barrier.", "check_against_measurements": "Only the two functionals were set against measurements of anything like this defect. The search can miss a lower form or path, which no later method would mend, and a measured barrier can include trapping or be along a harder direction.", "methods": [{"method": "r²SCAN", "program": "dft", "how": "Plane-wave PAW DFT, on the host's r²SCAN lattice, with the supercell fixed and all atoms free. Forms were relaxed from many starts and joined by climbing-image elastic bands, in r²SCAN at 420 eV, in 64 sites with 2×2×2 k-points. The search then went on from its low forms and hops in 128 sites with one mean-value k-point. In all it took 91 relaxations and 71 bands in r²SCAN. r²SCAN's barrier is from single points on the deciding structures, at 520 eV with 2×2×2 k-points. Those runs were made earlier, and aren't among the times below.", "known_error": "It missed 10 loosely measured barriers of interstitials, most in nitrides, by 0.43 eV on average (at worst 1.15 too low).", "barrier_eV": 0.83}, {"method": "HSE06", "program": "dft", "how": "r²SCAN's value, plus the change from r²SCAN to HSE06 in self-consistent single points, in 64 sites at 520 eV with 2×2×2 k-points.", "known_error": "With its own structures it did about as well as r²SCAN on those.", "barrier_eV": 0.86}, {"method": "RPA+ on r²SCAN's orbitals", "program": "dft", "how": "r²SCAN's value, plus the change from r²SCAN to exact exchange with random-phase correlation and a local short-range correction, evaluated once on r²SCAN's orbitals. That is for the whole cell of 64 sites at 500 eV, without the cores' correlation, at the one k-point (½, ½, 0).", "known_error": "It wasn't checked on this sort of defect, and was no nearer than r²SCAN to other guests' measured barriers. Another k-point moved its change by up to 0.24 eV in a test with a small gap, and by 0.03 or less in four others.", "barrier_eV": 0.73, "each_run_with_its_scf": ["36.3 minutes on 32 vCPUs, with 26 GiB", "37.0 minutes on 32 vCPUs, with 26 GiB"]}, {"method": "RPA+ on HSE06's orbitals", "program": "dft", "how": "HSE06's value, plus the change from HSE06 to exact exchange with random-phase correlation and a local short-range correction, evaluated once on HSE06's orbitals. That is for the whole cell of 64 sites at 500 eV, without the cores' correlation, at the one k-point (½, ½, 0).", "known_error": "It wasn't checked on this sort of defect, and was no nearer than r²SCAN to other guests' measured barriers. Other k-points moved its change by up to 0.05 eV in five hops in Si and Ge.", "barrier_eV": 0.74, "each_run_with_its_scf": ["42.2 minutes on 32 vCPUs, with 33 GiB", "44.5 minutes on 32 vCPUs, with 33 GiB"]}, {"method": "CCSD(T) embedded in RPA+", "program": "dft", "how": "The value in RPA+ on HSE06's orbitals, plus the change when coupled cluster with singles, doubles and perturbative triples replaces it for a region around the defect, in the same cell and at the same k-point. It keeps about 8 to 11 virtual natural orbitals for each occupied one, with an MP2 correction for more. The rest of the crystal stays in RPA+.", "known_error": "It wasn't checked on this sort of defect, and was no nearer than r²SCAN to other guests' measured barriers. A larger region or more virtual orbitals moved it by up to 0.03 eV in five simple closed-shell hops.", "why_null": "It wasn't run, since a region of whole shells, with all the nearest neighbours of the atoms that change, would have over about 48 occupied orbitals, the limit that was set for these machines' memory.", "barrier_eV": null}], "structures": {"about": "r²SCAN's places in the smaller cell, in Å, of the atoms near the change, at the minimum and then at the saddle, where like atoms are paired by nearness. The saddle needn't lie beside the minimum, so the arrows needn't show a single hop, and an atom's periodic image may be nearer to the guest than the place that is shown.", "unit_cell_ang": [[5.666, 0.0, 0.0], [0.0, 5.666, 0.0], [0.0, 0.0, 5.666]], "supercell_ang": [[0.0, -11.332, 0.0], [-11.332, 0.0, 0.0], [0.0, 0.0, -11.332]], "atoms": ["Ge 0.00 0.00 0.00 → -0.82 -0.83 0.85", "Zn -1.53 -1.54 1.60 → -1.30 -1.31 4.13", "Se -2.89 -2.90 2.93 → -2.66 -2.67 2.68", "Se 0.02 0.02 2.88 → 0.28 0.27 3.24", "Se -2.83 0.02 0.02 → -2.99 0.07 -0.11", "Se 0.02 -2.83 0.02 → 0.08 -2.99 -0.11", "Se -2.81 0.02 5.69 → -2.81 0.01 5.69", "Se 0.02 -2.81 5.69 → 0.01 -2.82 5.69", "Zn -1.53 1.59 -1.54 → -1.45 1.47 -1.45", "Zn 1.59 -1.54 -1.54 → 1.48 -1.46 -1.45", "Zn 1.57 1.56 1.56 → 1.55 1.54 1.38", "Se 0.02 0.02 -2.83 → 0.03 0.02 -2.78", "Se 0.02 2.87 0.02 → -0.01 2.82 0.02", "Se 2.88 0.02 0.02 → 2.83 -0.01 0.02", "Zn -4.26 -1.38 4.30 → -4.28 -1.44 4.18", "Zn -1.38 -4.26 4.30 → -1.43 -4.29 4.18", "Zn -1.43 1.47 4.30 → -1.41 1.67 4.43", "Zn 1.48 -1.43 4.30 → 1.68 -1.42 4.43", "Zn -1.43 -1.44 7.08 → -1.39 -1.40 7.22"]}, "run_times": ["r²SCAN single point, in the DFT code, 2 runs (65 atoms): 31 to 34 s each on 16 vCPUs (AMD EPYC).", "HSE06 single point, in the DFT code, 2 runs (65 atoms): 156 to 192 s each on 16 vCPUs (AMD EPYC).", "RPA+ single point on r²SCAN's orbitals, in the DFT code, 2 runs (65 atoms): 2,178 to 2,223 s each on 32 vCPUs (AMD EPYC).", "RPA+ single point on HSE06's orbitals, in the DFT code, 2 runs (65 atoms): 2,536 to 2,675 s each on 32 vCPUs (AMD EPYC)."]}